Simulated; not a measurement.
{"formula": "ZnInGaO4", "space_group": "Cmcm", "property": "point defect", "of": {"defect": "Zn vacancy"}, "method": {"name": "DD-RSH-CAM supercell at one k-point, with the atoms held where r²SCAN left them after a search in PBEsol, and corrected for its size", "program": "VASP 6.6.1, with our DFT code for the band gap and the permittivities, and pydefect 0.10.1 for the correction", "known_error": "This sort of defect wasn't checked systematically, but donors' levels deeper than 0.1 eV were 0.4 eV from measured ones on average, and anion vacancies' 0.2 eV."}, "notes": ["Charges from +2 to −2 were calculated, in a supercell of 84 atoms whose images lie 9.8 Å apart. There, at one mean-value k-point, away from Γ, VASP relaxed 30 defect structures with PBEsol, and then, with r²SCAN, the best at each charge that the defect held. A relaxation stops, often at its first step in the second functional, once it is predicted to gain under 4 meV more in the first or 8 meV in the second, and that gain is counted. One that runs out of steps may have up to 50 meV left. The size correction (after Kumagai and Oba) uses a static permittivity of 9 to 23 by axis.", "At a charge of 0 or above, the vacancy's holes can bond the anions around it in many ways. So further starting structures brought those anions together, or moved one towards the empty site. The most promising new structures, if any, were also relaxed in r²SCAN, and count where it finds them clearly lower. A still lower one isn't ruled out.", "Each charge's spin was chosen at a k-point that splits degenerate levels, and in PBEsol unless another came close there, so a higher one may be the true one. Only the nearest neighbours are listed, so longer bonds may be left out.", "The remaining notes are on the crystal's structure and ground state.", "The gap of an oxide of Zn, Cd, In or tetravalent Sn in r²SCAN is often half the real one."], "caution": "Some of these results are doubtful; see the notes after them.", "values": {"host_band_gap_eV": 4.08, "stable_charges": [2, 1, 0, -1, -2], "transition_levels": [{"charges": "+2/+1", "above_valence_band_eV": 0.98, "below_conduction_band_eV": 3.1}, {"charges": "+1/0", "above_valence_band_eV": 1.25, "below_conduction_band_eV": 2.83}, {"charges": "0/-1", "above_valence_band_eV": 2.49, "below_conduction_band_eV": 1.58}, {"charges": "-1/-2", "above_valence_band_eV": 2.85, "below_conduction_band_eV": 1.22}]}, "structure": {"cell": {"a": 5.797, "b": 8.96, "c": 6.419}, "sites": [["Zn", "4c", 0, 0.3383, 0.25], ["In", "4a", 0, 0, 0], ["Ga", "4c", 0, 0.6536, 0.25], ["O", "8f", 0, 0.2367, 0.5119], ["O", "8g", 0.2389, 0.5086, 0.25]], "relaxed_in": "r²SCAN", "starting_structure": "a calculated one from the Alexandria database"}, "ground_state": {"method": "r²SCAN", "program": "our DFT code", "energy_above_hull_meV_per_atom": 62, "magnetic_order": "none"}, "notes_on_the_results": {"notes": ["VASP then ran DD-RSH-CAM on six of the defect's structures and on the perfect cell, with the atoms held. Those are the states that were stable in r²SCAN or might become so, and the hybrid hasn't tested any other charge. The valence-band top is the perfect cell's highest level, moved by r²SCAN's step from its k-point to the true top, and the gap of 4.1 eV is DD-RSH-CAM's by our DFT code. DD-RSH-CAM's share of exact exchange falls from 100% at short range to 24% at long range, which is the inverse of the crystal's electronic permittivity, and is half way between at 0.3 Å.", "A hybrid can put a charge's structures and spins in another order than r²SCAN does, and tends to favour bonds between anions. So any other one that r²SCAN had relaxed was to be repeated too, if by r²SCAN's differences of energy it would come within 0.2 eV of being stable in DD-RSH-CAM, or within 0.8 eV where it has more such bonds than r²SCAN's choice. That added one run, at a charge of +2, but that changes none of the stable states.", "As the Fermi level rises through the gap, the defect's charge goes from +2 to +1, then 0, then −1, then −2. (+2/+1) lies 0.98 eV above the valence-band top and 3.10 eV below the conduction-band bottom. (+1/0) lies 1.25 eV above the valence-band top and 2.83 eV below the conduction-band bottom. (0/−1) lies 2.49 eV above the valence-band top and 1.58 eV below the conduction-band bottom. (−1/−2) lies 2.85 eV above the valence-band top and 1.22 eV below the conduction-band bottom.", "Counting from the valence-band top, the study from r²SCAN's energies, in HSE06's gap of 2.7 eV, has (+2/0) at 0.27 eV; (0/−1) unsettled at 1.28 eV; (−1/−2) at 1.73 eV. That puts (+2/0) 2.47 eV and (−1/−2) 1.01 eV below HSE06's conduction-band bottom. That study's energy at a charge of −1 isn't plain r²SCAN's, whose self-interaction tends to spread a carrier. The trapped hole's energy is taken from its orbital, as calculated in the same structure without that carrier.", "At a charge of −2, its 4 nearest O (at first 1.91 to 2.06 Å away) move about 0.15 Å outwards. At a charge of −1, with one unpaired electron and 82% of the atoms' spin on one O, its 4 nearest O (at first 1.91 to 2.06 Å away) move by up to 0.2 Å outwards. At a charge of 0, with two unpaired electrons and 81% of the atoms' spin on two O, its 4 nearest O (at first 1.91 to 2.06 Å away) move by up to 0.2 Å outwards. At a charge of +1, with one unpaired electron and 78% of the atoms' spin on one O, one O atom nearby moves 2.6 Å, into the empty site, and then has 1 O at 1.35 Å. At a charge of +2, with two unpaired electrons and 57% of the atoms' spin on one O, one O atom nearby moves 2.2 Å, into the empty site, and then has 1 O at 1.29 Å.", "At a charge of +2, DD-RSH-CAM leaves a force of 3.6 eV/Å, net of any in the perfect cell, on an atom, so that state might gain up to some tenths of an eV by relaxing. With self-interaction taken out, the study in r²SCAN traps a hole 1.73 eV from the valence-band top, at a charge of −1. Methods can differ by half an eV or more on such a carrier, even on one structure.", "In the study in r²SCAN, the last hole at a charge of +2 and +1 is bound hardly more deeply, if at all, than one that traps itself in the perfect crystal, which gains 0.54 eV with its self-interaction avoided. So it may belong or pass to the host, and those charges may not be stable. In our tests on nine oxides of Zn, Cd or main-group metals, DD-RSH-CAM's gap was always wider than the measured one, by 0.7 eV on average. So this gap may be too wide, and levels may lie nearer one edge or both than is given.", "The remaining notes are on the crystal's structure and ground state.", "Another structure of this formula, one from the Materials Project in space group R3m, lies 40 meV per atom below the crystal."]}, "run_times": {"this_property": ["Our DFT code, r²SCAN DFPT permittivity and Born charges with their ground state (14 atoms, 96 k-points, further k-points of its own for the field's response): 48 s on 16 vCPUs (AMD EPYC).", "Our DFT code, RPA@r²SCAN dielectric matrix at one q-point with its ground state (14 atoms, 4 k-points, 696 empty bands, 150 eV screening cutoff): 20 s on 16 vCPUs (AMD EPYC).", "Our DFT code, DD-RSH-CAM single point (14 atoms, 64 k-points): 34 s on 16 vCPUs (AMD EPYC).", "Our DFT code, r²SCAN single point (14 atoms, 60 k-points): 9 s on 4 vCPUs (AMD EPYC).", "Our DFT code, HSE06 single point (14 atoms, 64 k-points): 37 s on 16 vCPUs (AMD EPYC).", "Our DFT code, r²SCAN single point with band energies (14 atoms, 180 k-points, bands at 4 k-points): 11 s on 4 vCPUs (AMD EPYC).", "Our DFT code, r²SCAN DFPT Γ-point phonons, permittivity and Born charges with their ground state (14 atoms, 96 k-points, further k-points of its own for the field's response): 45 s on 16 vCPUs (AMD EPYC).", "pydefect, finite-size charge corrections, 38 runs: 2 to 8 s each on 4 vCPUs, summing to 1.9 min.", "Its runs, timed or not, include those on the perfect crystal, and the semilocal search for the defect's structures."]}}